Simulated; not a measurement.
{"material": "amorphous Zr₀.₆Hf₀.₄O₂ on GaAs", "family": "amorphous insulators on silicon, germanium and other cubic channels", "design": {"channel": "GaAs", "host": "Zr", "guest": "Hf", "share": 0.4, "nitrogen": 0}, "what": "band alignment of amorphous Zr₀.₆Hf₀.₄O₂ and GaAs(001), as the mean of 10 stacks", "method": "A stack is periodic, with two abrupt interfaces on GaAs(001), and has no native oxide, interlayer, hydrogen or fixed charge. Both of the channel's faces end in Ga. The insulator has just enough extra anions to take the electrons of the faces' cut bonds. The insulator was melted and quenched between the faces by the learned potential PET-MAD, with every mass set to 25 u, under restraints that keep the channel whole, its back bonds free of anions, the anions apart and the film unpolarised. Then r²SCAN relaxed it for up to about eight steps at one k-point, with the channel's inner planes held, and lined up the two sides by the potentials at their atoms. The insulator's edges are medians over 6 cells of the glass alone, which PET-MAD quenched and r²SCAN relaxed. They are from PBE0 with 1/ε∞ of exact exchange, in one snapshot of PET-MAD's zero-point and 300 K vibrations. The channel's edges are HSE06's at r²SCAN's lattice, with the valence edge raised as spin–orbit coupling raises r²SCAN's. The code is our DFT code, but for the channel's lattice and spin–orbit shift and the glass's ε∞, which are VASP's. The optical permittivity is from r²SCAN in VASP.", "check_against_measurements": {"summary": "This method failed its check, against internal photoemission from one group on 12 channels and photoemission from seven groups on silicon. Between channels, a change in the insulator's conduction edge over the channel's valence edge was 0.68 eV off (root mean square), where 0.5 was allowed and predicting no change gives 0.70. A change of insulator was 0.69 eV off for electrons, against 0.64, and 0.87 for holes, against 0.92. Without silica, both were about twice as far off as predicting no change. Against internal photoemission, the conduction edges of insulators other than silica lay 0.5 eV too low on silicon, on average, and 0.5 eV too high on germanium. Barriers for holes were 0.7 eV too high on average, and Al₂O₃'s and HfO₂'s on silicon 0.9 to 2.3 eV too high. Nine of the alloy channels weren't compared, SiGe among them. The channel's gap, which the barrier for electrons subtracts, is unchecked, as are the density, the permittivity and the bonds.", "properties": {}}, "caveats": ["The potential feels no long-range field, and it sets where the ions near the interface end up, and so the interface's dipole. Melting eight pairs again in r²SCAN moved their mean barriers by up to 0.7 eV, and the standard errors leave that out.", "A stack has a gap if r²SCAN gives it over 0.3 eV at its one k-point. The others are averaged in, and the mean is unsound if they are the majority.", "By our own rule, a cell is partly crystallised if its cations' strongest Bragg peak is over half a perfect crystal's. Glassy ones have 0.15 to 0.4 of it, and some lie between.", "The hybrid's gaps of these glasses can miss those of real films by about 2 eV either way. Silica's is 9.9 eV against a measured 8.9 (Afanas'ev and Stesmans, 2000)."], "percent_of_stacks_with_a_gap": 100.0, "channel_gap_ev": 1.231, "values": {"electron_barrier_ev": 1.685, "hole_barrier_ev": 2.717, "insulator_gap_ev": 5.633, "density_g_cm3": 6.857, "optical_permittivity": 4.459}, "standard_errors_of_sampling": {"electron_barrier_ev": 0.112, "hole_barrier_ev": 0.111, "insulator_gap_ev": 0.063, "density_g_cm3": 0.102, "optical_permittivity": 0.059}, "standard_deviation_between_stacks_ev": 0.315, "with_the_glass_edges_from": {"r2scan": {"electron_barrier_ev": 1.167, "hole_barrier_ev": 1.854}, "hse06": {"electron_barrier_ev": 1.545, "hole_barrier_ev": 2.563}, "dielectric_dependent_pbe0_at_rest": {"electron_barrier_ev": 1.823, "hole_barrier_ev": 2.783}}, "partly_crystallised_but_counted_with_the_rest": {"stacks": "0 of 10", "cells_of_the_glass": "0 of 6"}, "definitions": "The barrier for holes is the channel's valence edge less the insulator's, and that for electrons is the insulator's conduction edge less the channel's. By our own rule, the glass's valence edge passes over one filled level for every 20 anions, which in oxides usually puts it 0.2 to 0.7 eV under the highest, and with nitrogen can put it further. Its conduction edge passes over up to as many empty levels that are spread over fewer than ten atoms.", "run_times": ["r²SCAN and HSE06 on the channel's crystal in our DFT code (8 atoms): 46 s on 16 vCPUs (Intel Xeon).", "melt, quench and vibrations of the glass with PET-MAD, 6 runs (99 atoms): 1,718 to 1,877 s each on 4 vCPUs (AMD EPYC).", "r²SCAN relaxation of the glass in our DFT code, 6 runs (99 atoms): 141 to 843 s each on 16 vCPUs (AMD EPYC, Intel Xeon).", "levels of the glass in our DFT code, once with HSE06 and twice with dielectric-dependent PBE0, 6 runs (99 atoms): 269 to 452 s each on 16 vCPUs (AMD EPYC).", "melt and quench of the insulator on the channel with PET-MAD, 10 runs (226 atoms): 507 to 1,978 s each on 16 vCPUs (AMD EPYC, Intel Xeon).", "r²SCAN relaxation of the stack in our DFT code, 10 runs (226 atoms): 268 to 491 s each on 16 vCPUs (AMD EPYC, Intel Xeon)."]}